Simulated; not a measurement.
{"formula": "AcMn3Cr4O12", "space_group": "Im-3", "property": "band gap", "method": {"name": "HSE06, without phonons or spin–orbit coupling, but for the values that name the coupling", "program": "dft", "known_error": "In our tests on 44 magnetic insulators of 3d metals, HSE06 missed the measured gap, mostly an edge of absorption, by 0.7 eV on average, and was usually too wide."}, "notes": ["Whether the gap is direct is judged in the zone of the magnetic cell, which is twice as large as the crystal's primitive cell and folds its bands.", "Excitations within a partly filled d shell can absorb light far below this gap.", "That is with the moments along c, and is only an estimate, since a magnet's band edges may be other states in the two methods.", "The remaining notes are on the crystal's structure and ground state.", "r²SCAN+U can choose the wrong magnetic order, or give one to a crystal that really has none."], "structure": {"cell": {"a": 7.448}, "sites": [["Mn", "6b", 0, 0.5, 0.5], ["Cr", "8c", 0.25, 0.25, 0.25], ["Ac", "2a", 0, 0, 0], ["O", "24g", 0, 0.1787, 0.3122]], "relaxed_in": "r²SCAN+U (U = 1.7 eV on Mn and 1 eV on Cr)", "starting_structure": "a calculated one from the Alexandria database"}, "values": {"band_gap_eV": 3.35, "gap_type": "direct", "least_direct_gap_eV": 3.35, "band_gap_with_spin_orbit_eV": 3.33, "sizes_of_the_largest_moments_within_atomic_spheres_μB": {"Mn": 3.38, "Cr": 2.42}}, "ground_state": {"method": "r²SCAN+U", "program": "dft", "energy_above_hull_meV_per_atom": 0, "band_gap_eV": 1.92, "band_gap_with_spin_orbit_eV": 1.9, "magnetic_order": "antiferromagnetic"}, "notes_on_the_results": {"notes": ["The gap with spin–orbit coupling is HSE06's, less the 0.02 eV that the coupling takes from the gap in r²SCAN+U on this structure."]}, "run_times": {"this_property": ["HSE06 single point with band energies (40 atoms, 3×3×3 k-mesh, bands at 1 k-point, spin-polarised): 71 s on 32 vCPUs (Intel Xeon)."]}}